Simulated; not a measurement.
{"formula": "Ca3FeScSi3O12", "space_group": "Ia-3", "property": "relaxed structure and formation energy", "method": {"name": "r²SCAN+U (U = 2.5 eV on Fe)", "program": "dft", "known_error": "On oxides and halides with a U in our tests, it missed measured formation enthalpies by 0.03 eV per atom and volumes by 1% on average. Its competing phases and elements may have used any of our builds. Put on one zero, their energies agreed within 0.13 meV per atom in nine of ten, but about one magnetic run in fifty ended in another state."}, "notes": ["A learned potential took the relaxation's first steps, and DFT finished it. No distortion of lower symmetry was looked for, except any that an order of spins or orbitals brings, so the crystal may be unstable against one.", "The hull is built from a list of measured and predicted phases of these elements, in the same method. Most of those were relaxed by a learned potential and then loosely by DFT, which in a few left the potential's cell as it was.", "The energies of the metals with a U, and of O₂, F₂ and Cl₂, each have a shift that is fitted to measured formation enthalpies.", "A label such as O1 counts that element's sites, in the structure's order.", "Our list of phases has no other structure of this formula, so none was compared.", "The relaxed crystal is itself among the listed phases, one from the Materials Project.", "Its gap is called direct or indirect in the zone of the magnetic cell, which is twice as large as the crystal's primitive cell and folds its bands.", "In our tests on oxides, the gap in r²SCAN with a U missed measured ones by 0.5 eV on average, and was about as often too wide as too narrow.", "r²SCAN+U can choose the wrong magnetic order, or give one to a crystal that really has none."], "values": {"formation_energy_eV_per_atom": -3.258, "energy_above_hull_meV_per_atom": 2, "band_gap_eV": 3.04, "gap_is_direct": true, "least_direct_gap_eV": 3.04, "density_g_per_cm3": 3.68, "volume_Å3_per_atom": 11.23, "magnetic_order": "antiferromagnetic", "kind_of_order_is_decided_in_this_method": true, "net_moment_μB_per_formula_unit": 0.0, "dimensions_of_bonding": 3, "is_polar": false, "nearest_neighbours_Å": {"Si–O": 1.64, "Fe–O": 2.04, "Sc–O": 2.08, "Ca–O": 2.37}, "neighbours": {"Ca": "8 O at 2.37 to 2.52 Å", "Fe": "6 O at 2.04 Å [FeO₆ octahedron]", "Sc": "6 O at 2.08 Å [ScO₆ octahedron]", "Si": "4 O (2 at 1.64 and 2 at 1.65 Å) [SiO₄ tetrahedron, angles 102 to 114°]", "O1": "1 Si at 1.65 Å, 1 Fe at 2.04 Å (Si–O–Fe 133°) and 2 Ca at 2.37 and 2.52 Å", "O2": "1 Si at 1.64 Å, 1 Sc at 2.08 Å (Si–O–Sc 132°) and 2 Ca at 2.39 and 2.51 Å"}, "shortest_distances_of_other_pairs_Å": {"Ca–Si": 3.02, "Fe–Si": 3.39, "Ca–Sc": 3.4, "Ca–Fe": 3.4, "Sc–Si": 3.41, "Ca–Ca": 3.72, "Si–Si": 3.72}, "lowest_mixture_of_other_formulas": [{"formula": "Ca3Fe2Si3O12", "space_group": "Ia-3d", "share_of_atoms": 0.5, "formation_energy_eV_per_atom": -2.969, "structure_is_from": "the Materials Project"}, {"formula": "Ca3Sc2Si3O12", "space_group": "Ia-3d", "share_of_atoms": 0.5, "formation_energy_eV_per_atom": -3.552, "structure_is_from": "the Materials Project"}], "energy_above_that_mixture_meV_per_atom": 2}, "structure": {"cell": {"a": 12.156}, "sites": [["Ca", "24d", 0.1251, 0, 0.25], ["Fe", "8a", 0, 0, 0], ["Sc", "8b", 0.25, 0.25, 0.25], ["Si", "24d", 0.3767, 0, 0.25], ["O", "48e", 0.0383, 0.0485, 0.656], ["O", "48e", 0.0916, 0.1991, 0.2914]], "relaxed_in": "r²SCAN+U (U = 2.5 eV on Fe)", "before_relaxation": {"source": "a calculated one from the Materials Project", "space_group": "Ia-3", "cell": {"a": 12.221}, "sites": [["Ca", "24d", 0.1239, 0, 0.25], ["Fe", "8a", 0, 0, 0], ["Sc", "8b", 0.25, 0.25, 0.25], ["Si", "24d", 0.3766, 0, 0.25], ["O", "48e", 0.0383, 0.0474, 0.654], ["O", "48e", 0.0917, 0.1993, 0.2905]]}}, "notes_on_the_results": {"notes": ["Through its 8 O, Ca shares edges with 4 Ca, 2 Fe, 2 Sc and 2 Si, and corners with 4 Si. Through its 6 O, Fe shares edges with 6 Ca, and corners with 6 Si. Through its 6 O, Sc shares edges with 6 Ca, and corners with 6 Si. Through its 4 O, Si shares edges with 2 Ca, and corners with 4 Ca, 2 Fe and 2 Sc.", "The formation energy is relative to fcc Ca, Fe's fitted energy, hcp Sc (ferromagnetic in r²SCAN, unlike the real metal; the moments lower that metal by about 40 meV per Sc atom), diamond Si and O₂'s fitted energy.", "Occupations of the d shells' natural orbitals, out of 1 for each spin, with U = 2.5 eV on Fe: Fe, majority 1.00 × 3, 0.99 × 2 and minority 0.24 × 2, 0.09 × 2, 0.07."]}, "run_times": {"relaxation_and_ground_state": ["The learned potential PET-OMat, first guess at the structure, which DFT may not use (80 atoms): 9 s on 4 vCPUs (Intel Xeon).", "r²SCAN+U single point, 8 runs (spin-polarised): from 24 s (80 atoms, 2×2×2 k-mesh, light settings) to 2.5 min (160 atoms, 4 k-points, light settings) on 4 vCPUs, summing to 9.2 min.", "r²SCAN+U single point, 2 runs (spin-polarised): 44 s (80 atoms, 4×4×4 k-mesh) and 94 s (160 atoms, 32 k-points) on 16 vCPUs (AMD EPYC).", "r²SCAN+U relaxation (80 atoms, 3×3×3 k-mesh, spin-polarised, 5 steps): 6 s on one H100 GPU.", "r²SCAN+U single point (80 atoms, 2×2×2 k-mesh, light settings): 25 s on 4 vCPUs (Intel Xeon 6975P-C).", "r²SCAN+U single point with band energies, 2 runs (160 atoms, 32 k-points, spin-polarised): 75 s (bands at 4 k-points) and 1.8 min (bands at 6 k-points) on 16 vCPUs.", "Together these used 2.1 vCPU-hours and 6 s of an H100."]}}